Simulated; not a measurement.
{"formula": "Hf2Ir", "space_group": "Fd-3m", "property": "relaxed structure and formation energy", "method": {"name": "r²SCAN", "program": "our DFT code", "known_error": "On alloys and other crystals with few anions or none in our tests, it missed measured formation enthalpies by 0.05 eV per atom and volumes by 1.5% on average. Its competing phases and elements may have used any of our builds. Put on one zero, their energies agreed within 0.13 meV per atom in nine of ten, but about one magnetic run in fifty ended in another state."}, "notes": ["A learned potential took the relaxation's first steps, and DFT finished it. No distortion of lower symmetry was looked for, except any that an order of spins or orbitals brings, so the crystal may be unstable against one.", "The values with spin–orbit coupling rest on a further run, with no atom moved. All the others leave it out. In our tests on six compounds, our DFT code and VASP differed by 0.01 eV per atom on average in the coupling's effect on the formation energy.", "The hull is built from a list of measured and predicted phases of these elements, in the same method. Most of those were relaxed by a learned potential and then loosely by DFT, which in a few left the potential's cell as it was.", "In our tests the cohesive energies of 22 transition metals missed by 0.4 eV per atom on average, and a compound carries its elements' errors in proportion.", "The states at the Fermi level are averaged over about 0.1 eV.", "A label such as Hf1 counts that element's sites, in the structure's order.", "The formation energy is relative to hcp Hf and fcc Ir."], "structure": {"origin_choice": 2, "cell": {"a": 12.346}, "sites": [["Hf", "16c", 0, 0, 0], ["Hf", "48f", 0.4379, 0.125, 0.125], ["Ir", "32e", 0.2225, 0.2225, 0.2225]], "relaxed_in": "r²SCAN", "before_relaxation": {"source": "a calculated one from the Materials Cloud three-dimensional crystals database, as copied in the data set Massive Atomic Diversity", "space_group": "Fd-3m", "origin_choice": 2, "cell": {"a": 12.252}, "sites": [["Hf", "16c", 0, 0, 0], ["Hf", "48f", 0.4378, 0.125, 0.125], ["Ir", "32e", 0.2219, 0.2219, 0.2219]]}}, "values": {"formation_energy_eV_per_atom": -0.769, "energy_above_hull_meV_per_atom": 42, "cohesive_energy_eV_per_atom": 7.39, "band_gap_eV": 0.0, "states_at_fermi_level_per_eV_per_atom": 0.87, "unenhanced_sommerfeld_coefficient_mJ_per_K2_per_mol_of_atoms": 2.04, "density_g_per_cm3": 15.51, "volume_Å3_per_atom": 19.6, "magnetic_order": "none", "formation_energy_with_spin_orbit_eV_per_atom": -0.786, "band_gap_with_spin_orbit_eV": 0.0, "states_at_fermi_level_with_spin_orbit_per_eV_per_atom": 0.89, "dimensions_of_bonding": 3, "is_polar": false, "nearest_neighbours_Å": {"Hf–Ir": 2.7}, "neighbours": {"Hf1": "6 Ir at 2.79 Å and 6 Hf at 3.18 Å [icosahedron]", "Hf2": "4 Ir (2 at 2.70 and 2 at 3.16 Å, the nearest two 162° apart) and 10 Hf (2 at 3.18, 4 at 3.27 and 4 at 3.28 Å)", "Ir": "9 Hf (3 at 2.70, 3 at 2.79 and 3 at 3.16 Å) and 3 Ir at 3.41 Å [icosahedron]"}, "lowest_mixture_of_other_formulas": [{"formula": "Hf5Ir3", "space_group": "P6_122", "share_of_atoms": 0.667, "formation_energy_eV_per_atom": -0.868, "structure_is_from": "the Materials Project"}, {"formula": "Hf3Ir", "space_group": "I-42m", "share_of_atoms": 0.333, "formation_energy_eV_per_atom": -0.581, "structure_is_by_analogy": true}], "energy_above_that_mixture_meV_per_atom": 3}, "notes_on_the_results": {"notes": ["The crystal lies 42 meV per atom above another structure of this formula, one from OQMD in space group Pnma. That structure has a formation energy of −0.812 eV per atom and 19.9 Å³ per atom, and is listed with 12 atoms in its primitive cell. On its own mesh of k-points, that structure's gap is zero in r²SCAN.", "The relaxed crystal is itself among the listed phases, one built by analogy with a form of Hf₂Rh.", "No lower state came from starting with parallel or opposed spins."]}, "run_times": {"relaxation_and_ground_state": ["The learned potential PET-MAD, first guess at the structure, which DFT may not use (24 atoms): 16 s on 4 vCPUs (AMD EPYC).", "Our DFT code, r²SCAN single point, 4 runs (spin-polarised): from 10 s (24 atoms, 3×3×3 k-mesh) to 3.1 min (48 atoms, 32 k-points, light settings) on 16 vCPUs, summing to 4.8 min.", "Our DFT code, r²SCAN single point, 17 runs: from 17 s (24 atoms, 4×4×4 k-mesh, light settings) to 4.1 min (48 atoms, 32 k-points, spin-polarised, light settings) on 4 vCPUs, summing to 21 min.", "Our DFT code, r²SCAN relaxation (24 atoms, 5×5×5 k-mesh, 5 steps): 37 s on 4 vCPUs (AMD EPYC 9R45).", "Our DFT code, r²SCAN single point with band energies (24 atoms, 5×5×5 k-mesh, bands at 32 k-points): 17 s on 16 vCPUs (AMD EPYC).", "Our DFT code, r²SCAN single point with density of states (24 atoms, 4×4×4 k-mesh, 8×8×8 k-mesh for the density of states): 31 s on 4 vCPUs (Intel Xeon 6975P-C).", "Our DFT code, r²SCAN+SOC single point with density of states (24 atoms, 4×4×4 k-mesh, 8×8×8 k-mesh for the density of states): 81 s on 16 vCPUs (AMD EPYC).", "Together these used 3.2 vCPU-hours."]}}